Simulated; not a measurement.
{"formula": "AgBSe2", "space_group": "P-1", "property": "Seebeck coefficient against doping and temperature", "of": {"carriers": "electrons"}, "method": {"name": "Boltzmann equation at a constant relaxation time, on r²SCAN's bands with spin–orbit coupling and without rVV10", "program": "The DFT code and BoltzTraP2 26.3.1", "known_error": "In our only tests with gaps over 1 eV in r²SCAN, on three oxides and TiCoSb, whose gaps reach 2.2 eV, it fell short of all 14 measured coefficients, typically by a third."}, "notes": ["Each mass is that of one parabolic band with as many electrons and the same conductivity or Seebeck coefficient.", "While one sign of carrier conducts, the coefficient depends on how the relaxation time changes with energy, and not on its length. The second set of values has scattering in proportion to the density of states, which in doped crystals missed measurements by more, nearly always falling short, and sometimes had the wrong sign.", "The highest power factor is sought among the dopings of 10¹⁷ to 10²¹ per cm³ that give the coefficient the carriers' own sign, and leave the Fermi level within 0.5 eV of the gap.", "Doping only moves the Fermi level in the static crystal's bands, which is crude at 10²¹ per cm³. Phonon drag and polarons are left out, and whether the crystal can be so doped or so heated isn't calculated.", "The remaining notes are on the crystal's structure and ground state.", "r²SCAN+rVV10 puts Cu's and Ag's filled d levels too high, so such a compound's gap is typically 0.6 to 1.1 eV too narrow, and can close."], "caution": "Some of these results are doubtful; see the notes after them.", "structure": {"cell": {"a": 4.411, "b": 7.189, "c": 7.056, "alpha": 59.59, "beta": 85.59, "gamma": 88.16}, "sites": [["Ag", "2i", 0.245, 0.1204, 0.5056], ["B", "2i", 0.1033, 0.5802, 0.6024], ["Se", "2i", 0.1013, 0.7085, 0.2771], ["Se", "2i", 0.2682, 0.6894, 0.7714]], "relaxed_in": "r²SCAN+rVV10", "starting_structure": "a calculated one from the Alexandria database"}, "values": {"net_doping_per_cm3": [1e+18, 1e+19, 1e+20, 1e+21], "seebeck_coefficient_microvolt_per_K": {"300 K": [-411, -221, -82, -21], "600 K": [-517, -322, -152, -42], "900 K": [-576, -386, -202, -61]}, "seebeck_coefficient_with_scattering_by_density_of_states_microvolt_per_K": {"300 K": [-352, -165, -32, -2], "600 K": [-443, -248, -79, -7], "900 K": [-500, -305, -124, -16]}, "seebeck_coefficient_by_axis_microvolt_per_K": {"best conducting": {"300 K": [-413, -224, -85, -24], "600 K": [-522, -328, -158, -47], "900 K": [-587, -393, -210, -67]}, "second": {"300 K": [-404, -214, -75, -13], "600 K": [-505, -310, -141, -23], "900 K": [-555, -370, -187, -35]}, "third": {"300 K": [-404, -214, -65, 29], "600 K": [-490, -294, -109, 32], "900 K": [-484, -335, -142, 2]}}, "conductivity_over_relaxation_time_1e18_per_ohm_m_s": {"300 K": [0.076, 0.74, 6.2, 35], "600 K": [0.064, 0.63, 5.6, 33], "900 K": [0.055, 0.54, 4.9, 31]}, "conductivity_over_relaxation_time_by_axis_1e18_per_ohm_m_s": {"best conducting": {"300 K": [0.16, 1.6, 14, 86], "600 K": [0.14, 1.4, 13, 82], "900 K": [0.12, 1.2, 11, 77]}, "second": {"300 K": [0.05, 0.49, 3.8, 17], "600 K": [0.04, 0.39, 3.3, 16], "900 K": [0.032, 0.31, 2.8, 14]}, "third": {"300 K": [0.015, 0.14, 1.1, 0.98], "600 K": [0.011, 0.11, 0.84, 1.1], "900 K": [0.0083, 0.078, 0.62, 1.2]}}, "undoped_seebeck_coefficient_microvolt_per_K": {"600 K": -327, "900 K": -216}, "undoped_seebeck_coefficient_with_scattering_by_density_of_states_microvolt_per_K": {"600 K": -760, "900 K": -509}, "undoped_seebeck_coefficient_by_axis_microvolt_per_K": {"best conducting": {"600 K": -584, "900 K": -453}, "second": {"600 K": 93, "900 K": 200}, "third": {"600 K": -116, "900 K": -61}}, "undoped_conductivity_over_relaxation_time_1e18_per_ohm_m_s": {"600 K": 9.9e-05, "900 K": 0.007}, "undoped_conductivity_over_relaxation_time_by_axis_1e18_per_ohm_m_s": {"best conducting": {"600 K": 0.00017, "900 K": 0.013}, "second": {"600 K": 9.1e-05, "900 K": 0.0063}, "third": {"600 K": 3.1e-05, "900 K": 0.0023}}, "undoped_carriers_of_each_sign_per_cm3": {"600 K": 1000000000000000.0, "900 K": 8.6e+16}, "fermi_level_above_the_conduction_band_bottom_eV": {"300 K": [-0.06, 0.01, 0.13, 0.4], "600 K": [-0.18, -0.05, 0.1, 0.39], "900 K": [-0.33, -0.15, 0.05, 0.38]}, "conductivity_mass_in_electron_masses": {"300 K": [0.37, 0.38, 0.45, 0.82], "600 K": [0.44, 0.45, 0.5, 0.86], "900 K": [0.52, 0.53, 0.57, 0.92]}, "seebeck_mass_in_electron_masses": {"300 K": [0.52, 0.53, 0.62, 0.71], "600 K": [0.6, 0.61, 0.67, 0.71], "900 K": [0.67, 0.67, 0.7, 0.69]}, "highest_power_factor_over_relaxation_time_1e10_W_per_m_K2_s": {"300 K": 4.4, "600 K": 13, "900 K": 22}, "doping_at_that_power_factor_per_cm3": {"300 K": 4e+19, "600 K": 2e+20, "900 K": 2e+20}, "seebeck_coefficient_at_that_power_factor_microvolt_per_K": {"300 K": -124, "600 K": -126, "900 K": -150}, "gap_of_these_bands_eV": 1.13}, "ground_state": {"method": "r²SCAN+rVV10", "program": "dft", "energy_above_hull_meV_per_atom": 117, "magnetic_order": "none"}, "notes_on_the_results": {"notes": ["The bands have a gap of 1.13 eV, against a gap of 1.15 eV without spin–orbit coupling.", "Within 0.3 eV of their bottom, the conduction bands have minima at Γ (one valley).", "The sums count the calculated bands' states within 1.2 eV of the band edges, with BoltzTraP2's limit on the Fermi function's argument (fd._FD_XMAX) set to 60. For the second set, our script finds the mean squared velocity at each energy in bins of 0.005 meV, on up to eight randomly shifted k-meshes.", "BoltzTraP2 interpolated the bands from 594 k-points that symmetry leaves distinct, and misses further points near the edges by about 1 meV. As a check, the sums were repeated with those further points in the interpolation, with other random shifts. That changes the given tables of Seebeck coefficients and conductivities by 1% or less, with a coefficient's size taken as at least 86 μV/K and at most 500.", "The undoped values hang on the gap, and the coefficient above all on the assumption that electrons and holes have the same relaxation time. At 600 and 900 K they hold only for a perfect crystal, since a real one's defects can outnumber so few carriers. At 300 K so few carriers cross the gap that they aren't given.", "The values without an axis are for grains of all orientations side by side. In so low a symmetry the axes are the conductivity's principal ones, which are found anew at each doping and temperature. It can conduct under 5% as well along the third as it does at best, so the coefficient there is of little use, and a few carriers of the other sign can set it.", "The remaining notes are on the crystal's structure and ground state.", "Another structure of this formula, one built by analogy with a form of CuBSe₂, in space group I-42d, lies 71 meV per atom below the crystal."]}, "run_times": {"this_property": ["r²SCAN single point (8 atoms, 60 k-points): 9 s on 4 vCPUs (AMD EPYC).", "r²SCAN single point (8 atoms, 210 k-points): 9 s on 16 vCPUs (AMD EPYC).", "r²SCAN single point with band energies (8 atoms, 60 k-points, bands at 178 k-points): 8 s on 16 vCPUs (AMD EPYC).", "r²SCAN single point with band energies (8 atoms, 60 k-points, bands at 22 k-points): 10 s on 4 vCPUs (AMD EPYC).", "r²SCAN+SOC single point with band energies, 3 runs (8 atoms, 60 k-points): from 29 s (bands at 106 k-points) to 53 s (bands at 261 k-points) on 16 vCPUs (Intel Xeon), summing to 2.2 min.", "BoltzTraP2, band interpolation and Boltzmann transport, 2 runs (8 atoms, 5 bands): 14 s (594 irreducible k-points) and 15 s (630 irreducible k-points) on 4 vCPUs (AMD EPYC).", "BoltzTraP2, band interpolation and search for valleys (8 atoms, 5 bands, 594 irreducible k-points): 5 s on 4 vCPUs (AMD EPYC).", "Together these used 44 vCPU-minutes."]}}